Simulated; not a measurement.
{"formula": "SrFe12O19", "space_group": "P6_3/mmc", "property": "relaxed structure and ground state", "method": {"name": "B3LYP", "program": "dft", "in_general": "The crystal is relaxed with density functional theory in a plane-wave PAW code, using B3LYP, a hybrid functional that was fitted to molecules, with a fifth of exact exchange, with spin. DFT starts from a learned potential's guess (PET-MAD or PET-OMat) where that lies near the starting structure, and from the starting structure too where the guess goes far. A few collinear magnetic orders are tried wherever a moment survives, and the relaxation keeps the starting symmetry unless such an order lowers it. All this is at 0 K, for perfectly ordered crystals, without zero-point energy, spin–orbit coupling, a Hubbard U or long-range dispersion forces. Here r²SCAN relaxes each crystal first and searches its magnetic orders. B3LYP then relaxes it again on a coarser k-mesh, and its energy is corrected to the usual mesh by the change that r²SCAN shows between the two. In HSE06, where we tested it, that leaves an error of about 2 meV per atom in an insulator, and up to 20 in a metal. Where both functionals give a crystal no moments and a gap of over 0.15 eV, and r²SCAN shows that the coarser mesh displaces its structure, that is corrected in the same way."}, "structure": {"cell": {"a": 5.921, "c": 23.267}, "sites": [["Sr", "2c", "1/3", "2/3", 0.25], ["Fe", "2a", 0, 0, 0], ["Fe", "2b", 0, 0, 0.25], ["Fe", "4f", "1/3", "2/3", 0.5265], ["Fe", "4f", "1/3", "2/3", 0.6906], ["Fe", "12k", 0.1691, 0.3382, 0.1091], ["O", "4e", 0, 0, 0.1506], ["O", "4f", "1/3", "2/3", 0.0554], ["O", "6h", 0.819, 0.638, 0.25], ["O", "12k", 0.1576, 0.3152, 0.5521], ["O", "12k", 0.4961, 0.9922, 0.151]], "relaxed_in": "B3LYP", "starting_structure": "a measured one from the Crystallography Open Database", "before_relaxation": {"space_group": "P6_3/mmc", "cell": {"a": 5.886, "c": 23.054}, "sites": [["Sr", "2c", "1/3", "2/3", 0.25], ["Fe", "2a", 0, 0, 0], ["Fe", "2b", 0, 0, 0.25], ["Fe", "4f", "1/3", "2/3", 0.5258], ["Fe", "4f", "1/3", "2/3", 0.6902], ["Fe", "12k", 0.1674, 0.3348, 0.1091], ["O", "4e", 0, 0, 0.1527], ["O", "4f", "1/3", "2/3", 0.0602], ["O", "6h", 0.8185, 0.637, 0.25], ["O", "12k", 0.1596, 0.3192, 0.5553], ["O", "12k", 0.4871, 0.9742, 0.1533]]}}, "values": {"volume_Å3_per_atom": 11.04, "density_g_per_cm3": 4.99, "formation_energy_eV_per_atom": -1.886, "band_gap_eV": 2.69, "least_direct_gap_eV": 3.1, "magnetic_order": "ferrimagnetic", "net_spin_moment_μB_per_formula_unit": 20.0, "largest_atomic_spin_moment_μB": 3.94}, "measured": ["Measured at 293 K: a = 5.886 Å and c = 23.054 Å (Lepoittevin, Journal of Solid State Chemistry, 2016; COD 1561394). The relaxed volume is 2.1% larger. In the measured cell, the relaxed fractional coordinates put every atom within 0.12 Å of its measured place."], "notes_on_the_results": {"notes": ["Relaxed SrFe₁₂O₁₉: space group P6_3/mmc, 64 atoms in the primitive cell, 11.04 Å³ per atom, 4.99 g/cm³", "Neighbours: Sr has 12 O (6 at 2.84 and 6 at 2.96 Å) [SrO₁₂ anticuboctahedron]. Fe1, Fe4 and Fe5 have 6 O at 1.94 to 2.14 Å [FeO₆ octahedron, uneven bonds, angles 81 to 100°]. Fe2 has 5 O (3 at 1.86 and 2 at 2.31 Å) [distorted FeO₅ trigonal bipyramid]. Fe3 has 4 O (3 at 1.90 and 1 at 1.91 Å) [FeO₄ tetrahedron]. O1 has 4 Fe (3 at 1.98 and 1 at 2.31 Å). O2 and O4 have 4 Fe at 1.90 to 2.14 Å. O3 has 3 Fe (1 at 1.86 and 2 at 2.08 Å) and 2 Sr at 2.96 Å. O5 has 3 Fe (2 at 1.94 and 1 at 1.98 Å) and 1 Sr at 2.84 Å. The shortest Fe–Fe distance is 2.76 Å and Sr–Fe 3.42 Å.", "Formation energy: −1.886 eV per atom, from fcc Sr (space group Fm-3m), ferromagnetic bcc Fe (space group Im-3m) and O₂ molecules.", "Magnetism: undecided, since a doubled cell would be over our limit of 80 atoms, and so no order that alternates from cell to cell was tried. The results here are for the lowest order that was found without doubling the cell, which is ferrimagnetic, with a net moment of 20.00 μB per formula unit (μ₀M = 0.660 T). That doubt is from r²SCAN's search. Spins are parallel out to 3.07 Å, and opposed in all of the Fe1–Fe3 pairs at 3.47 Å and in all of the Fe4–Fe5 pairs at 3.52 Å. The moments within atomic spheres, whose radii are about 0.4 of each atom's shortest bond and so grow with it, are Fe1 3.94, Fe2 3.68, Fe3 −3.72, Fe4 −3.88, Fe5 3.87, O1 0.42, O2 0.10, O3 0.04, O4 0.09, O5 0.20 μB. r²SCAN searched the magnetic orders from 85 collinear starts, and its best with opposed spins was then relaxed in B3LYP, as were parallel spins. In B3LYP it lies 253 meV per Fe below them. In r²SCAN itself, the best order with opposed spins lies 352 meV per Fe below parallel spins.", "r²SCAN had relaxed the crystal to 10.67 Å³ per atom.", "Band gap (B3LYP): 2.69 eV, from the top of the valence bands at Γ in the majority spin to the bottom of the conduction bands at Γ in the other. The least direct gap within one spin is 3.10 eV, at Γ. On this structure r²SCAN's gap is 0.98 eV, and its least direct gap within one spin is 1.41 eV."]}, "run_times": {"this_calculation": ["The learned potential PET-OMat, first guess at the structure, which DFT may not use (64 atoms): 16 s on 4 vCPUs (Intel Xeon).", "r²SCAN single point, 91 runs (64 atoms): from 13 s (50 k-points, light settings) to 4.8 min (50 k-points, spin-polarised, light settings) on 16 vCPUs, summing to 93 min.", "r²SCAN single point, 2 runs (64 atoms, 9 k-points, spin-polarised): 39 to 47 s each on 4 vCPUs (AMD EPYC).", "r²SCAN relaxation, 3 runs (64 atoms, 50 k-points, spin-polarised): from 88 s (5 steps) to 1.8 min (8 steps) on 16 vCPUs, summing to 5.0 min.", "B3LYP single point, 3 runs (64 atoms, 9 k-points, spin-polarised): 42 to 84 s each on 32 vCPUs (AMD EPYC), summing to 3.0 min.", "PBEsol+U single point, 2 runs (64 atoms, 9 k-points, spin-polarised): 25 to 27 s each on 4 vCPUs (AMD EPYC).", "B3LYP single point, 2 runs (64 atoms, 9 k-points, spin-polarised): 4.0 to 4.6 min each on 32 vCPUs (AMD EPYC).", "B3LYP relaxation, 2 runs (64 atoms, 9 k-points, spin-polarised, 6 steps): 2.5 to 5.2 min each on 32 vCPUs.", "r²SCAN single point with band energies, 3 runs (64 atoms, 98 k-points, spin-polarised): from 60 s (bands at 13 k-points) to 1.9 min (bands at 45 k-points) on 16 vCPUs, summing to 4.7 min.", "B3LYP single point with band energies (64 atoms, 9 k-points, bands at 1 k-point, spin-polarised): 72 s on 32 vCPUs (AMD EPYC).", "Together these used 39 vCPU-hours."]}}